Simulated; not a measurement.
{"formula": "Zr4CoC2", "space_group": "Cmcm", "property": "magnetic moments under pressure", "method": {"name": "r²SCAN, from cells of slightly less and more volume with the shape and atoms relaxed, at 0 K", "program": "dft", "known_error": "In our tests of r²SCAN on three strongly magnetic metals, the net moment's fall with pressure was within 12% of the measured one in two of them, but three times too small in YFe₂, and in 29 crystals whose d ln m/d ln V was 1 or more, another meta-GGA found no magnetic order in half, and typically differed by a factor of two in the rest."}, "notes": ["The remaining notes are on the crystal's structure and ground state.", "r²SCAN puts the magnetic metals Cr, Fe and Co too low in energy beside many of their compounds, so one that has been made can seem unstable, most of all where that element is among its competing phases."], "caution": "The crystal's structure or ground state is in some doubt; see the notes after the results.", "structure": {"cell": {"a": 3.33, "b": 11.128, "c": 11.88}, "sites": [["Zr", "4a", 0, 0, 0], ["Zr", "4c", 0, 0.4398, 0.25], ["Zr", "8f", 0, 0.27, 0.6111], ["Co", "4c", 0, 0.1118, 0.25], ["C", "8f", 0, 0.3648, 0.0602]], "relaxed_in": "r²SCAN", "starting_structure": "a calculated one from the Alexandria database"}, "values": {"log_moment_slope_with_log_volume": 6.99, "hydrostatic_bulk_modulus_GPa": 160}, "ground_state": {"method": "r²SCAN", "program": "dft", "energy_above_hull_meV_per_atom": 81, "magnetic_order": "antiferromagnetic"}, "notes_on_the_results": {"notes": ["With 2% less and more volume (steps of 0.02 in ln V), and the shape and atoms relaxed, in the same magnetic order, the pressure changes by +3.33 and −3.09 GPa, which is a bulk modulus of 160 GPa. Each 1% of volume changes a by 0.32%, b by 0.31% and c by 0.37%.", "The integral of the spin density's size, which is 0.20 μB per atom, changes by −14.88% when squeezed and by +13.07% when stretched, so d ln m/d ln V is 6.99.", "The remaining notes are on the crystal's structure and ground state.", "DFT often gives a metal weak moments that the real one lacks, so this one's may not be real."]}, "run_times": {"this_property": ["r²SCAN relaxation in a fixed cell, 6 runs (28 atoms, 198 k-points, spin-polarised): from 72 s (2 steps) to 6.6 min (4 steps) on 16 vCPUs, summing to 27 min."]}}